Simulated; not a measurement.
{"formula": "ScP3O9", "space_group": "Cc", "property": "refractive index and optical absorption", "method": {"name": "r²SCAN by independent particles, moved to HSE06's gap, without excitons, local fields, phonons or spin–orbit coupling", "program": "dft", "known_error": "In our tests on 54 crystals with direct gaps over 1.2 eV, it missed the refractive index measured below the gap by 3% on average, while Abbe numbers were about a quarter too high, and absorption near the edge was often only half the measured."}, "notes": ["The onsets share the error of HSE06's gap. In our tests on 19 crystals other than halides to which it gave over 6 eV, HSE06 missed the measured gap, mostly an edge of absorption, by 0.65 eV on average, and was usually too narrow.", "The remaining notes are on the crystal's structure and ground state.", "The gap in r²SCAN is typically 20 to 30% too narrow, by our tests."], "caution": "The crystal's structure or ground state is in some doubt; see the notes after the results.", "values": {"refractive_index_at_long_wavelengths": 1.58, "electronic_permittivity": 2.51, "refractive_index_at_589_nm": 1.6, "refractive_index_at_589_nm_by_polarisation": {"along b": 1.59, "at 56° from c": 1.6, "at 19° from a": 1.61}, "birefringence_at_long_wavelengths": 0.017, "birefringence_at_589_nm": 0.018, "abbe_number": 70, "onset_of_direct_absorption_at_1_per_μm_eV": 7.45, "onset_above_band_gap_eV": 0.11, "onset_of_direct_absorption_at_10_per_μm_eV": 7.58, "direct_absorption_at_589_nm_per_μm": 0, "efficiency_of_an_ideal_solar_cell_0.5_μm_thick_by_direct_absorption_percent": 0.0}, "structure": {"cell": {"a": 13.619, "b": 6.569, "c": 9.718, "beta": 127.13}, "sites": [["Sc", "4a", 0, 0.2358, 0], ["P", "4a", 0.1439, 0.1044, 0.829], ["P", "4a", 0.2417, 0.4329, 0.7285], ["P", "4a", 0.3543, 0.0851, 0.6691], ["O", "4a", 0.0397, 0.1228, 0.8393], ["O", "4a", 0.1285, 0.0444, 0.2018], ["O", "4a", 0.1536, 0.4182, 0.0952], ["O", "4a", 0.1709, 0.323, 0.7908], ["O", "4a", 0.2599, 0.2615, 0.6295], ["O", "4a", 0.2692, 0.067, 0.0145], ["O", "4a", 0.3621, 0.4905, 0.3824], ["O", "4a", 0.3974, 0.0217, 0.3318], ["O", "4a", 0.4488, 0.1678, 0.653]], "relaxed_in": "r²SCAN", "starting_structure": "a calculated one from the Materials Cloud three-dimensional crystals database, as copied in the data set Massive Atomic Diversity"}, "ground_state": {"method": "r²SCAN", "program": "dft", "energy_above_hull_meV_per_atom": 8, "magnetic_order": "none"}, "notes_on_the_results": {"notes": ["Every transition is moved up by 1.53 eV, which makes the least direct gap 7.41 eV, as in HSE06. The band gap in HSE06 is 7.34 eV, and without phonons nothing is absorbed between the two.", "The transition across r²SCAN's least direct gap, at Γ, is weak: its Kane energy 2|p|²/m is 0.01 eV, as a mean over polarisations. The first transition at that point whose mean Kane energy is 1 eV or more lies 2.08 eV higher.", "The polarisations' onsets lie close together: their spread, from where one reaches 1 per μm to where all do, is 0.02 eV.", "Up to 14 eV, the mean ε₂, smoothed, has peaks of 1.9 at 8.0 eV, 1.6 at 9.5 eV and 3.3 at 12.1 eV.", "The remaining notes are on the crystal's structure and ground state.", "The crystal lies 8 meV per atom above another structure of this formula, one from the Materials Project in space group I-43d."]}, "run_times": {"this_property": ["HSE06 single point with band energies (26 atoms, 18 k-points, bands at 2 k-points): 23 s on 16 vCPUs (AMD EPYC).", "r²SCAN single point with independent-particle optics, 2 runs (26 atoms, 48 k-points): 43 s (1 k-point for the optics, 63 empty bands) and 33 min (91 empty bands) on 4 vCPUs (AMD EPYC).", "Together these used 2.3 vCPU-hours."]}}